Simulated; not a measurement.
{"material": "amorphous B₀.₉Ga₀.₁O₁.₅ on 4H-SiC", "family": "amorphous insulators on GaN and silicon carbide", "design": {"channel": "4H-SiC", "host": "B", "guest": "Ga", "share": 0.1, "nitrogen": 0}, "what": "one periodic stack of amorphous B₀.₉Ga₀.₁O₁.₅ and 4H-SiC(0001), with two interfaces", "formula": "Ga5B45C120H24O87Si120", "method": "Quenched from the melt with the learned potential PET-MAD, and partly relaxed in r²SCAN with the channel's inner planes held. The barriers use this stack's line-up, HSE06 edges for the channel, and dielectric-dependent PBE0 edges for the vibrating glass. The channel is two mirrored halves, whose backs are capped with hydrogen and face each other across a gap.", "check_against_measurements": {"summary": "Barriers for holes were compared with 18 photoemission values from three groups, mostly of simple oxides on GaN. A change of insulator within one group's values was 0.63 eV off, against 1.03 eV for predicting no change, but among the metal oxides alone it was hardly better than predicting no change. Barriers for electrons failed the same check (1.6 eV off, no better than no change), and oxynitrides, the interface's own dipole and the other properties are unchecked.", "properties": {"barrier for holes": {"bar": "missed, with an error in a change of 0.63 eV, where 0.5 was allowed and predicting no change gives 1.03", "least_change_taken_as_resolved": "0.65 eV"}}, "failed": {"barrier for electrons": "an error in a change of 1.63 eV, against a bar of 0.50 and 1.60 for predicting no change"}}, "known_limit": "Against 12 measured cases on GaN and SiC, ten of this method's conduction edges were within about 0.8 eV, as often high as low. MgO's was about 3 eV too low, and that of an oxide of Al and Ti 1.5 eV too high. So a change in the barrier for electrons between insulators was no better than predicting none.", "caveats": ["By our own rule, a cell is partly crystallised if its cations' strongest Bragg peak is over half a perfect crystal's. Glassy ones have 0.15 to 0.4 of it, and some lie between.", "The hybrid's gaps of these glasses can miss those of real films by about 2 eV either way. Silica's is 9.9 eV against a measured 8.9 (Afanas'ev and Stesmans, 2000), and MgO's barriers on GaN are 2.3 eV for holes and 0.1 for electrons, against a measured 1.2 and 2.8 (Supardan and colleagues, 2019)."], "quench_ps": 13.8, "partly_crystallised": false, "strongest_bragg_peak_of_the_cations": 0.25, "barriers_ev": {"electrons": 2.46, "holes": 3.867}, "r2scan_gap_at_one_k_point_ev": 3.055, "largest_force_left_ev_angstrom": 0.072, "structure_from_learned_potential": {"lattice_angstrom": [[9.228, 5.328, 0.0], [-9.228, 5.328, 0.0], [0.0, 0.0, 46.804]], "sites_fractional": [["Si", 0.9994, 0.4945, 0.582], ["Si", 0.1654, 0.8329, 0.5862], ["Si", 0.9971, 0.9969, 0.5869], ["Si", 0.1621, 0.3325, 0.5845], ["Si", 0.3332, 0.667, 0.5844], ["Si", 0.3317, 0.1651, 0.5869], ["Si", 0.4955, 0.4973, 0.5865], ["Si", 0.6652, 0.8284, 0.5869], ["Si", 0.505, 0.0019, 0.5869], ["Si", 0.6612, 0.3332, 0.5834], ["Si", 0.836, 0.6639, 0.5861], ["Si", 0.8256, 0.1651, 0.586], ["C", 0.1655, 0.6659, 0.5719], ["C", 0.3351, 0.9994, 0.5734], ["C", 0.1647, 0.1656, 0.5732], ["C", 0.3311, 0.4988, 0.5718], ["C", 0.5012, 0.8332, 0.5726], ["C", 0.4942, 0.3321, 0.5719], ["C", 0.6664, 0.6626, 0.5733], ["C", 0.8302, 0.999, 0.5737], ["C", 0.6643, 0.1667, 0.5712], ["C", 0.8339, 0.4987, 0.5713], ["C", 0.9989, 0.8324, 0.5721], ["C", 0.9948, 0.3262, 0.5707], ["Si", 0.1666, 0.6671, 0.5314], ["Si", 0.334, 0.0002, 0.5325], ["Si", 0.1664, 0.1663, 0.5323], ["Si", 0.3333, 0.4997, 0.5316], ["Si", 0.5006, 0.8337, 0.5321], ["Si", 0.4982, 0.3329, 0.5318], ["Si", 0.6667, 0.6659, 0.5324], ["Si", 0.8327, 0.9998, 0.5325], ["Si", 0.666, 0.1662, 0.5315], ["Si", 0.8335, 0.5002, 0.5312], ["Si", 0.9997, 0.8333, 0.532], ["Si", 0.9985, 0.3311, 0.5309], ["C", 0.1667, 0.5, 0.5184], ["C", 0.3333, 0.8333, 0.5184], ["C", 0.1667, 1.0, 0.5184], ["C", 0.3333, 0.3333, 0.5184], ["C", 0.5, 0.6667, 0.5184], ["C", 0.5, 0.1667, 0.5184], ["C", 0.6667, 0.5, 0.5184], ["C", 0.8333, 0.8333, 0.5184], ["C", 0.6667, 1.0, 0.5184], ["C", 0.8333, 0.3333, 0.5184], ["C", 0.0, 0.6667, 0.5184], ["C", 0.0, 0.1667, 0.5184], ["Si", 0.1667, 0.5, 0.4779], ["Si", 0.3333, 0.8333, 0.4779], ["Si", 0.1667, 1.0, 0.4779], ["Si", 0.3333, 0.3333, 0.4779], ["Si", 0.5, 0.6667, 0.4779], ["Si", 0.5, 0.1667, 0.4779], ["Si", 0.6667, 0.5, 0.4779], ["Si", 0.8333, 0.8333, 0.4779], ["Si", 0.6667, 1.0, 0.4779], ["Si", 0.8333, 0.3333, 0.4779], ["Si", 0.0, 0.6667, 0.4779], ["Si", 0.0, 0.1667, 0.4779], ["C", 0.1667, 0.6667, 0.4644], ["C", 0.3333, 0.0, 0.4644], ["C", 0.1667, 0.1667, 0.4644], ["C", 0.3333, 0.5, 0.4644], ["C", 0.5, 0.8333, 0.4644], ["C", 0.5, 0.3333, 0.4644], ["C", 0.6667, 0.6667, 0.4644], ["C", 0.8333, 0.0, 0.4644], ["C", 0.6667, 0.1667, 0.4644], ["C", 0.8333, 0.5, 0.4644], ["C", 0.0, 0.8333, 0.4644], ["C", 0.0, 0.3333, 0.4644], ["Si", 0.1667, 0.6667, 0.4241], ["Si", 0.3333, 0.0, 0.4241], ["Si", 0.1667, 0.1667, 0.4241], ["Si", 0.3333, 0.5, 0.4241], ["Si", 0.5, 0.8333, 0.4241], ["Si", 0.5, 0.3333, 0.4241], ["Si", 0.6667, 0.6667, 0.4241], ["Si", 0.8333, 0.0, 0.4241], ["Si", 0.6667, 0.1667, 0.4241], ["Si", 0.8333, 0.5, 0.4241], ["Si", 0.0, 0.8333, 0.4241], ["Si", 0.0, 0.3333, 0.4241], ["C", 1.0, 0.5, 0.4108], ["C", 0.1667, 0.8333, 0.4108], ["C", 0.0, 0.0, 0.4108], ["C", 0.1667, 0.3333, 0.4108], ["C", 0.3333, 0.6667, 0.4108], ["C", 0.3333, 0.1667, 0.4108], ["C", 0.5, 0.5, 0.4108], ["C", 0.6667, 0.8333, 0.4108], ["C", 0.5, 1.0, 0.4108], ["C", 0.6667, 0.3333, 0.4108], ["C", 0.8333, 0.6667, 0.4108], ["C", 0.8333, 0.1667, 0.4108], ["Si", 1.0, 0.5, 0.3703], ["Si", 0.1667, 0.8333, 0.3703], ["Si", 0.0, 0.0, 0.3703], ["Si", 0.1667, 0.3333, 0.3703], ["Si", 0.3333, 0.6667, 0.3703], ["Si", 0.3333, 0.1667, 0.3703], ["Si", 0.5, 0.5, 0.3703], ["Si", 0.6667, 0.8333, 0.3703], ["Si", 0.5, 1.0, 0.3703], ["Si", 0.6667, 0.3333, 0.3703], ["Si", 0.8333, 0.6667, 0.3703], ["Si", 0.8333, 0.1667, 0.3703], ["C", 0.1667, 0.6667, 0.3569], ["C", 0.3333, 0.0, 0.3569], ["C", 0.1667, 0.1667, 0.3569], ["C", 0.3333, 0.5, 0.3569], ["C", 0.5, 0.8333, 0.3569], ["C", 0.5, 0.3333, 0.3569], ["C", 0.6667, 0.6667, 0.3569], ["C", 0.8333, 0.0, 0.3569], ["C", 0.6667, 0.1667, 0.3569], ["C", 0.8333, 0.5, 0.3569], ["C", 0.0, 0.8333, 0.3569], ["C", 0.0, 0.3333, 0.3569], ["H", 0.1667, 0.6667, 0.334], ["H", 0.3333, 0.0, 0.334], ["H", 0.1667, 0.1667, 0.334], ["H", 0.3333, 0.5, 0.334], ["H", 0.5, 0.8333, 0.334], ["H", 0.5, 0.3333, 0.334], ["H", 0.6667, 0.6667, 0.334], ["H", 0.8333, 0.0, 0.334], ["H", 0.6667, 0.1667, 0.334], ["H", 0.8333, 0.5, 0.334], ["H", 0.0, 0.8333, 0.334], ["H", 0.0, 0.3333, 0.334], ["Si", 0.9999, 0.5029, 0.0001], ["Si", 0.1583, 0.8342, 0.0006], ["Si", 0.9962, 0.0007, 0.0011], ["Si", 0.1601, 0.3304, 0.9988], ["Si", 0.3322, 0.6747, 0.9996], ["Si", 0.3294, 0.1693, 0.9988], ["Si", 0.5023, 0.5062, 0.9995], ["Si", 0.6622, 0.8275, 0.9995], ["Si", 0.4945, 0.9949, 0.0006], ["Si", 0.6631, 0.3331, 0.0016], ["Si", 0.8373, 0.671, 0.0013], ["Si", 0.8263, 0.1725, 0.9988], ["C", 0.1647, 0.6698, 0.0136], ["C", 0.3296, 0.0009, 0.0125], ["C", 0.1643, 0.1691, 0.0136], ["C", 0.3291, 0.5014, 0.011], ["C", 0.4995, 0.8326, 0.0143], ["C", 0.4969, 0.3357, 0.0127], ["C", 0.6684, 0.6674, 0.0142], ["C", 0.827, 0.0026, 0.0115], ["C", 0.6607, 0.1644, 0.0136], ["C", 0.8322, 0.5005, 0.0136], ["C", 0.9977, 0.8366, 0.0155], ["C", 0.9965, 0.3331, 0.0128], ["Si", 0.1665, 0.6674, 0.0538], ["Si", 0.3324, 0.0002, 0.0534], ["Si", 0.1666, 0.1674, 0.0537], ["Si", 0.3323, 0.5001, 0.0529], ["Si", 0.5, 0.833, 0.054], ["Si", 0.4992, 0.3339, 0.0535], ["Si", 0.6671, 0.6668, 0.054], ["Si", 0.8317, 0.0006, 0.0531], ["Si", 0.6659, 0.1657, 0.054], ["Si", 0.8333, 0.5004, 0.0539], ["Si", 0.9998, 0.834, 0.0547], ["Si", 0.9994, 0.3328, 0.0535], ["C", 0.1667, 0.5, 0.0671], ["C", 0.3333, 0.8333, 0.0671], ["C", 0.1667, 1.0, 0.0671], ["C", 0.3333, 0.3333, 0.0671], ["C", 0.5, 0.6667, 0.0671], ["C", 0.5, 0.1667, 0.0671], ["C", 0.6667, 0.5, 0.0671], ["C", 0.8333, 0.8333, 0.0671], ["C", 0.6667, 1.0, 0.0671], ["C", 0.8333, 0.3333, 0.0671], ["C", 0.0, 0.6667, 0.0671], ["C", 0.0, 0.1667, 0.0671], ["Si", 0.1667, 0.5, 0.1076], ["Si", 0.3333, 0.8333, 0.1076], ["Si", 0.1667, 1.0, 0.1076], ["Si", 0.3333, 0.3333, 0.1076], ["Si", 0.5, 0.6667, 0.1076], ["Si", 0.5, 0.1667, 0.1076], ["Si", 0.6667, 0.5, 0.1076], ["Si", 0.8333, 0.8333, 0.1076], ["Si", 0.6667, 1.0, 0.1076], ["Si", 0.8333, 0.3333, 0.1076], ["Si", 0.0, 0.6667, 0.1076], ["Si", 0.0, 0.1667, 0.1076], ["C", 0.1667, 0.6667, 0.1211], ["C", 0.3333, 0.0, 0.1211], ["C", 0.1667, 0.1667, 0.1211], ["C", 0.3333, 0.5, 0.1211], ["C", 0.5, 0.8333, 0.1211], ["C", 0.5, 0.3333, 0.1211], ["C", 0.6667, 0.6667, 0.1211], ["C", 0.8333, 0.0, 0.1211], ["C", 0.6667, 0.1667, 0.1211], ["C", 0.8333, 0.5, 0.1211], ["C", 0.0, 0.8333, 0.1211], ["C", 0.0, 0.3333, 0.1211], ["Si", 0.1667, 0.6667, 0.1614], ["Si", 0.3333, 0.0, 0.1614], ["Si", 0.1667, 0.1667, 0.1614], ["Si", 0.3333, 0.5, 0.1614], ["Si", 0.5, 0.8333, 0.1614], ["Si", 0.5, 0.3333, 0.1614], ["Si", 0.6667, 0.6667, 0.1614], ["Si", 0.8333, 0.0, 0.1614], ["Si", 0.6667, 0.1667, 0.1614], ["Si", 0.8333, 0.5, 0.1614], ["Si", 0.0, 0.8333, 0.1614], ["Si", 0.0, 0.3333, 0.1614], ["C", 1.0, 0.5, 0.1747], ["C", 0.1667, 0.8333, 0.1747], ["C", 0.0, 0.0, 0.1747], ["C", 0.1667, 0.3333, 0.1747], ["C", 0.3333, 0.6667, 0.1747], ["C", 0.3333, 0.1667, 0.1747], ["C", 0.5, 0.5, 0.1747], ["C", 0.6667, 0.8333, 0.1747], ["C", 0.5, 1.0, 0.1747], ["C", 0.6667, 0.3333, 0.1747], ["C", 0.8333, 0.6667, 0.1747], ["C", 0.8333, 0.1667, 0.1747], ["Si", 1.0, 0.5, 0.2152], ["Si", 0.1667, 0.8333, 0.2152], ["Si", 0.0, 0.0, 0.2152], ["Si", 0.1667, 0.3333, 0.2152], ["Si", 0.3333, 0.6667, 0.2152], ["Si", 0.3333, 0.1667, 0.2152], ["Si", 0.5, 0.5, 0.2152], ["Si", 0.6667, 0.8333, 0.2152], ["Si", 0.5, 1.0, 0.2152], ["Si", 0.6667, 0.3333, 0.2152], ["Si", 0.8333, 0.6667, 0.2152], ["Si", 0.8333, 0.1667, 0.2152], ["C", 0.1667, 0.6667, 0.2287], ["C", 0.3333, 0.0, 0.2287], ["C", 0.1667, 0.1667, 0.2287], ["C", 0.3333, 0.5, 0.2287], ["C", 0.5, 0.8333, 0.2287], ["C", 0.5, 0.3333, 0.2287], ["C", 0.6667, 0.6667, 0.2287], ["C", 0.8333, 0.0, 0.2287], ["C", 0.6667, 0.1667, 0.2287], ["C", 0.8333, 0.5, 0.2287], ["C", 0.0, 0.8333, 0.2287], ["C", 0.0, 0.3333, 0.2287], ["H", 0.1667, 0.6667, 0.2515], ["H", 0.3333, 0.0, 0.2515], ["H", 0.1667, 0.1667, 0.2515], ["H", 0.3333, 0.5, 0.2515], ["H", 0.5, 0.8333, 0.2515], ["H", 0.5, 0.3333, 0.2515], ["H", 0.6667, 0.6667, 0.2515], ["H", 0.8333, 0.0, 0.2515], ["H", 0.6667, 0.1667, 0.2515], ["H", 0.8333, 0.5, 0.2515], ["H", 0.0, 0.8333, 0.2515], ["H", 0.0, 0.3333, 0.2515], ["O", 0.199, 0.1033, 0.7611], ["O", 0.5231, 0.8763, 0.7515], ["B", 0.6018, 0.6642, 0.9502], ["O", 0.9726, 0.0642, 0.7209], ["B", 0.3114, 0.4334, 0.864], ["B", 0.2158, 0.7254, 0.8152], ["O", 0.8007, 0.5214, 0.9094], ["O", 0.1514, 0.3544, 0.6197], ["O", 0.0154, 0.3979, 0.9056], ["O", 0.0248, 0.5582, 0.8686], ["B", 0.2816, 0.6578, 0.646], ["B", 0.0086, 0.6496, 0.8504], ["B", 0.9055, 0.9195, 0.7164], ["O", 0.3245, 0.1573, 0.6214], ["O", 0.3653, 0.3723, 0.8831], ["B", 0.725, 0.1352, 0.7234], ["O", 0.9896, 0.8152, 0.9249], ["B", 0.3099, 0.6703, 0.8579], ["B", 0.6965, 0.7173, 0.6965], ["B", 0.3614, 0.3618, 0.8199], ["O", 0.2511, 0.9052, 0.685], ["B", 0.6088, 0.5605, 0.8411], ["O", 0.6476, 0.7958, 0.965], ["B", 0.9624, 0.1756, 0.7093], ["B", 0.1957, 0.1577, 0.787], ["B", 0.6933, 0.3841, 0.9109], ["O", 0.085, 0.6993, 0.8256], ["B", 0.5735, 0.2338, 0.672], ["O", 0.0899, 0.2945, 0.7018], ["O", 0.3798, 0.8121, 0.7109], ["O", 0.9609, 0.7569, 0.6653], ["O", 0.7607, 0.1856, 0.7504], ["Ga", 0.0221, 0.3746, 0.9432], ["B", 0.403, 0.8429, 0.9512], ["O", 0.007, 0.5032, 0.9657], ["O", 0.6736, 0.9698, 0.6577], ["O", 0.3253, 0.7812, 0.8749], ["O", 0.6678, 0.1925, 0.6606], ["B", 0.3235, 0.8325, 0.6862], ["O", 0.6643, 0.8132, 0.6212], ["O", 0.2602, 0.9252, 0.7492], ["O", 0.3419, 0.7097, 0.965], ["O", 0.6592, 0.345, 0.6174], ["B", 0.0609, 0.5343, 0.8956], ["O", 0.6233, 0.3698, 0.6832], ["O", 0.5816, 0.05, 0.7149], ["B", 0.7135, 0.4697, 0.7025], ["B", 0.554, 0.5767, 0.743], ["B", 0.2864, 0.0498, 0.6887], ["O", 0.1615, 0.8302, 0.6207], ["O", 0.7733, 0.623, 0.6994], ["O", 0.6701, 0.8836, 0.7887], ["O", 0.8329, 0.1687, 0.7044], ["B", 0.5067, 0.4136, 0.8862], ["B", 0.3281, 0.1889, 0.6507], ["O", 0.671, 0.1134, 0.7964], ["B", 0.7266, 0.0203, 0.8004], ["O", 0.5469, 0.6029, 0.7114], ["B", 0.8905, 0.6345, 0.6472], ["O", 0.4274, 0.5621, 0.6666], ["O", 0.5076, 0.4586, 0.8238], ["O", 0.4816, 0.4975, 0.6211], ["B", 0.9502, 0.729, 0.6976], ["O", 0.8188, 0.2098, 0.9624], ["O", 0.6635, 0.3182, 0.967], ["O", 0.6234, 0.2856, 0.771], ["O", 0.299, 0.1088, 0.7157], ["O", 0.0728, 0.4841, 0.7245], ["B", 0.9843, 0.9262, 0.9083], ["O", 0.3441, 0.7749, 0.6623], ["O", 0.4273, 0.1455, 0.6686], ["O", 0.1652, 0.5263, 0.6549], ["O", 0.4849, 0.9725, 0.9657], ["O", 0.5544, 0.6711, 0.7616], ["O", 0.3171, 0.559, 0.8715], ["O", 0.0018, 0.4659, 0.6174], ["O", 0.842, 0.0576, 0.8179], ["O", 0.873, 0.8667, 0.8896], ["B", 0.9969, 0.7828, 0.9529], ["O", 0.1352, 0.3076, 0.9622], ["O", 0.7132, 0.6893, 0.8304], ["B", 0.6757, 0.8475, 0.6497], ["O", 0.13, 0.8268, 0.9658], ["O", 0.7227, 0.2776, 0.9219], ["O", 0.9982, 0.9986, 0.9669], ["O", 0.9897, 0.8588, 0.7119], ["O", 0.3889, 0.8531, 0.9227], ["O", 0.1007, 0.6711, 0.7548], ["O", 0.5523, 0.3384, 0.9022], ["B", 0.2512, 0.0447, 0.7419], ["Ga", 0.8067, 0.3501, 0.6373], ["B", 0.5817, 0.8111, 0.7665], ["O", 0.0128, 0.6486, 0.7062], ["B", 0.4941, 0.9134, 0.7257], ["O", 0.1979, 0.0779, 0.667], ["O", 0.0827, 0.0699, 0.9113], ["O", 0.5353, 0.0128, 0.6214], ["B", 0.2053, 0.802, 0.7651], ["O", 0.6119, 0.5371, 0.8705], ["O", 0.9052, 0.689, 0.8548], ["B", 0.4145, 0.5511, 0.6954], ["O", 0.3294, 0.6641, 0.6188], ["O", 0.3238, 0.2686, 0.7978], ["O", 0.2978, 0.6775, 0.829], ["O", 0.2997, 0.5114, 0.712], ["Ga", 0.0901, 0.9208, 0.6432], ["O", 0.8718, 0.5117, 0.6585], ["O", 0.2633, 0.3684, 0.838], ["B", 0.6527, 0.0658, 0.6407], ["B", 0.1091, 0.4443, 0.631], ["B", 0.0638, 0.6069, 0.7284], ["B", 0.2905, 0.7598, 0.9036], ["Ga", 0.1527, 0.1357, 0.9463], ["O", 0.5605, 0.4584, 0.7515], ["O", 0.8511, 0.6589, 0.6208], ["O", 0.2667, 0.8046, 0.7909], ["B", 0.8575, 0.7661, 0.8377], ["O", 0.8666, 0.6908, 0.9666], ["O", 0.7327, 0.4179, 0.7281], ["O", 0.3615, 0.3266, 0.6591], ["O", 0.3192, 0.1773, 0.9643], ["O", 0.9955, 0.989, 0.6213], ["B", 0.6381, 0.3849, 0.7506], ["O", 0.5218, 0.5333, 0.9651], ["O", 0.1594, 0.6495, 0.9122], ["Ga", 0.776, 0.6759, 0.9012], ["O", 0.8048, 0.1755, 0.6219], ["O", 0.7579, 0.8343, 0.7161], ["O", 0.0685, 0.1147, 0.8008], ["O", 0.6259, 0.6602, 0.9226], ["B", 0.6818, 0.1937, 0.7729], ["B", 0.4238, 0.4591, 0.6478], ["B", 0.9482, 0.0197, 0.8154], ["O", 0.691, 0.7552, 0.6683], ["B", 0.1499, 0.4317, 0.7116], ["B", 0.7281, 0.263, 0.9502], ["O", 0.946, 0.9007, 0.8275]]}, "structure_after_r2scan": {"lattice_angstrom": [[9.228, 5.328, 0.0], [-9.228, 5.328, 0.0], [0.0, 0.0, 46.804]], "sites_fractional": [["Si", 0.0024, 0.4947, 0.582], ["Si", 0.1685, 0.8328, 0.5859], ["Si", 0.0001, 0.9973, 0.5868], ["Si", 0.1645, 0.3312, 0.5841], ["Si", 0.3344, 0.6666, 0.5848], ["Si", 0.3346, 0.1648, 0.5866], ["Si", 0.4978, 0.4975, 0.5866], ["Si", 0.6678, 0.8286, 0.5869], ["Si", 0.5081, 0.0024, 0.5871], ["Si", 0.6638, 0.3335, 0.5836], ["Si", 0.8387, 0.6648, 0.5861], ["Si", 0.8283, 0.165, 0.5853], ["C", 0.1676, 0.6657, 0.5718], ["C", 0.3379, 0.9996, 0.5734], ["C", 0.1673, 0.1652, 0.573], ["C", 0.3332, 0.4991, 0.5721], ["C", 0.5027, 0.8326, 0.573], ["C", 0.4967, 0.3324, 0.5721], ["C", 0.6683, 0.6627, 0.5735], ["C", 0.8327, 0.9987, 0.5737], ["C", 0.6663, 0.167, 0.5711], ["C", 0.8363, 0.499, 0.5716], ["C", 0.0013, 0.8326, 0.5721], ["C", 0.9973, 0.3266, 0.5705], ["Si", 0.1669, 0.667, 0.5315], ["Si", 0.3347, 0.0002, 0.5325], ["Si", 0.1668, 0.1662, 0.5322], ["Si", 0.3337, 0.4998, 0.5318], ["Si", 0.5007, 0.8335, 0.5323], ["Si", 0.4986, 0.3329, 0.5318], ["Si", 0.667, 0.6658, 0.5324], ["Si", 0.8331, 0.9997, 0.5324], ["Si", 0.6662, 0.1662, 0.5314], ["Si", 0.834, 0.5003, 0.5313], ["Si", 0.0001, 0.8333, 0.532], ["Si", 0.9988, 0.3312, 0.5309], ["C", 0.1667, 0.5, 0.5184], ["C", 0.3333, 0.8333, 0.5184], ["C", 0.1667, 1.0, 0.5184], ["C", 0.3333, 0.3333, 0.5184], ["C", 0.5, 0.6667, 0.5184], ["C", 0.5, 0.1667, 0.5184], ["C", 0.6667, 0.5, 0.5184], ["C", 0.8333, 0.8333, 0.5184], ["C", 0.6667, 1.0, 0.5184], ["C", 0.8333, 0.3333, 0.5184], ["C", 0.0, 0.6667, 0.5184], ["C", 0.0, 0.1667, 0.5184], ["Si", 0.1667, 0.5, 0.4779], ["Si", 0.3333, 0.8333, 0.4779], ["Si", 0.1667, 1.0, 0.4779], ["Si", 0.3333, 0.3333, 0.4779], ["Si", 0.5, 0.6667, 0.4779], ["Si", 0.5, 0.1667, 0.4779], ["Si", 0.6667, 0.5, 0.4779], ["Si", 0.8333, 0.8333, 0.4779], ["Si", 0.6667, 1.0, 0.4779], ["Si", 0.8333, 0.3333, 0.4779], ["Si", 0.0, 0.6667, 0.4779], ["Si", 0.0, 0.1667, 0.4779], ["C", 0.1667, 0.6667, 0.4644], ["C", 0.3333, 0.0, 0.4644], ["C", 0.1667, 0.1667, 0.4644], ["C", 0.3333, 0.5, 0.4644], ["C", 0.5, 0.8333, 0.4644], ["C", 0.5, 0.3333, 0.4644], ["C", 0.6667, 0.6667, 0.4644], ["C", 0.8333, 0.0, 0.4644], ["C", 0.6667, 0.1667, 0.4644], ["C", 0.8333, 0.5, 0.4644], ["C", 0.0, 0.8333, 0.4644], ["C", 0.0, 0.3333, 0.4644], ["Si", 0.1667, 0.6667, 0.4241], ["Si", 0.3333, 0.0, 0.4241], ["Si", 0.1667, 0.1667, 0.4241], ["Si", 0.3333, 0.5, 0.4241], ["Si", 0.5, 0.8333, 0.4241], ["Si", 0.5, 0.3333, 0.4241], ["Si", 0.6667, 0.6667, 0.4241], ["Si", 0.8333, 0.0, 0.4241], ["Si", 0.6667, 0.1667, 0.4241], ["Si", 0.8333, 0.5, 0.4241], ["Si", 0.0, 0.8333, 0.4241], ["Si", 0.0, 0.3333, 0.4241], ["C", 1.0, 0.5, 0.4108], ["C", 0.1667, 0.8333, 0.4108], ["C", 0.0, 0.0, 0.4108], ["C", 0.1667, 0.3333, 0.4108], ["C", 0.3333, 0.6667, 0.4108], ["C", 0.3333, 0.1667, 0.4108], ["C", 0.5, 0.5, 0.4108], ["C", 0.6667, 0.8333, 0.4108], ["C", 0.5, 1.0, 0.4108], ["C", 0.6667, 0.3333, 0.4108], ["C", 0.8333, 0.6667, 0.4108], ["C", 0.8333, 0.1667, 0.4108], ["Si", 1.0, 0.5, 0.3703], ["Si", 0.1667, 0.8333, 0.3703], ["Si", 0.0, 0.0, 0.3703], ["Si", 0.1667, 0.3333, 0.3703], ["Si", 0.3333, 0.6667, 0.3703], ["Si", 0.3333, 0.1667, 0.3703], ["Si", 0.5, 0.5, 0.3703], ["Si", 0.6667, 0.8333, 0.3703], ["Si", 0.5, 1.0, 0.3703], ["Si", 0.6667, 0.3333, 0.3703], ["Si", 0.8333, 0.6667, 0.3703], ["Si", 0.8333, 0.1667, 0.3703], ["C", 0.1667, 0.6667, 0.3569], ["C", 0.3333, 0.0, 0.3569], ["C", 0.1667, 0.1667, 0.3569], ["C", 0.3333, 0.5, 0.3569], ["C", 0.5, 0.8333, 0.3569], ["C", 0.5, 0.3333, 0.3569], ["C", 0.6667, 0.6667, 0.3569], ["C", 0.8333, 0.0, 0.3569], ["C", 0.6667, 0.1667, 0.3569], ["C", 0.8333, 0.5, 0.3569], ["C", 0.0, 0.8333, 0.3569], ["C", 0.0, 0.3333, 0.3569], ["H", 0.1667, 0.6667, 0.334], ["H", 0.3333, 0.0, 0.334], ["H", 0.1667, 0.1667, 0.334], ["H", 0.3333, 0.5, 0.334], ["H", 0.5, 0.8333, 0.334], ["H", 0.5, 0.3333, 0.334], ["H", 0.6667, 0.6667, 0.334], ["H", 0.8333, 0.0, 0.334], ["H", 0.6667, 0.1667, 0.334], ["H", 0.8333, 0.5, 0.334], ["H", 0.0, 0.8333, 0.334], ["H", 0.0, 0.3333, 0.334], ["Si", 0.0019, 0.5028, 0.9999], ["Si", 0.161, 0.8349, 0.0008], ["Si", 0.9981, 0.0012, 0.001], ["Si", 0.1625, 0.3313, 0.999], ["Si", 0.3343, 0.6754, 0.9995], ["Si", 0.3315, 0.1696, 0.9989], ["Si", 0.5045, 0.5064, 0.9991], ["Si", 0.6642, 0.8278, 0.9995], ["Si", 0.497, 0.996, 0.0009], ["Si", 0.6647, 0.3325, 0.001], ["Si", 0.8391, 0.6711, 0.0013], ["Si", 0.8293, 0.1722, 0.9994], ["C", 0.1663, 0.6698, 0.0134], ["C", 0.3317, 0.0015, 0.0126], ["C", 0.1659, 0.1694, 0.0136], ["C", 0.3316, 0.5023, 0.0107], ["C", 0.5016, 0.833, 0.0143], ["C", 0.4992, 0.3361, 0.0124], ["C", 0.67, 0.6675, 0.0141], ["C", 0.829, 0.0023, 0.0115], ["C", 0.6628, 0.1649, 0.0138], ["C", 0.8335, 0.5003, 0.0132], ["C", 0.9995, 0.8371, 0.0154], ["C", 0.9989, 0.3338, 0.013], ["Si", 0.1667, 0.6673, 0.0537], ["Si", 0.3327, 0.0002, 0.0534], ["Si", 0.1667, 0.1674, 0.0537], ["Si", 0.3327, 0.5003, 0.0528], ["Si", 0.5004, 0.833, 0.054], ["Si", 0.4997, 0.334, 0.0533], ["Si", 0.6674, 0.6667, 0.0539], ["Si", 0.8319, 0.0004, 0.0531], ["Si", 0.666, 0.1657, 0.054], ["Si", 0.8334, 0.5002, 0.0537], ["Si", 1.0, 0.834, 0.0546], ["Si", 0.9999, 0.333, 0.0536], ["C", 0.1667, 0.5, 0.0671], ["C", 0.3333, 0.8333, 0.0671], ["C", 0.1667, 1.0, 0.0671], ["C", 0.3333, 0.3333, 0.0671], ["C", 0.5, 0.6667, 0.0671], ["C", 0.5, 0.1667, 0.0671], ["C", 0.6667, 0.5, 0.0671], ["C", 0.8333, 0.8333, 0.0671], ["C", 0.6667, 1.0, 0.0671], ["C", 0.8333, 0.3333, 0.0671], ["C", 0.0, 0.6667, 0.0671], ["C", 0.0, 0.1667, 0.0671], ["Si", 0.1667, 0.5, 0.1076], ["Si", 0.3333, 0.8333, 0.1076], ["Si", 0.1667, 1.0, 0.1076], ["Si", 0.3333, 0.3333, 0.1076], ["Si", 0.5, 0.6667, 0.1076], ["Si", 0.5, 0.1667, 0.1076], ["Si", 0.6667, 0.5, 0.1076], ["Si", 0.8333, 0.8333, 0.1076], ["Si", 0.6667, 1.0, 0.1076], ["Si", 0.8333, 0.3333, 0.1076], ["Si", 0.0, 0.6667, 0.1076], ["Si", 0.0, 0.1667, 0.1076], ["C", 0.1667, 0.6667, 0.1211], ["C", 0.3333, 0.0, 0.1211], ["C", 0.1667, 0.1667, 0.1211], ["C", 0.3333, 0.5, 0.1211], ["C", 0.5, 0.8333, 0.1211], ["C", 0.5, 0.3333, 0.1211], ["C", 0.6667, 0.6667, 0.1211], ["C", 0.8333, 0.0, 0.1211], ["C", 0.6667, 0.1667, 0.1211], ["C", 0.8333, 0.5, 0.1211], ["C", 0.0, 0.8333, 0.1211], ["C", 0.0, 0.3333, 0.1211], ["Si", 0.1667, 0.6667, 0.1614], ["Si", 0.3333, 0.0, 0.1614], ["Si", 0.1667, 0.1667, 0.1614], ["Si", 0.3333, 0.5, 0.1614], ["Si", 0.5, 0.8333, 0.1614], ["Si", 0.5, 0.3333, 0.1614], ["Si", 0.6667, 0.6667, 0.1614], ["Si", 0.8333, 0.0, 0.1614], ["Si", 0.6667, 0.1667, 0.1614], ["Si", 0.8333, 0.5, 0.1614], ["Si", 0.0, 0.8333, 0.1614], ["Si", 0.0, 0.3333, 0.1614], ["C", 1.0, 0.5, 0.1747], ["C", 0.1667, 0.8333, 0.1747], ["C", 0.0, 0.0, 0.1747], ["C", 0.1667, 0.3333, 0.1747], ["C", 0.3333, 0.6667, 0.1747], ["C", 0.3333, 0.1667, 0.1747], ["C", 0.5, 0.5, 0.1747], ["C", 0.6667, 0.8333, 0.1747], ["C", 0.5, 1.0, 0.1747], ["C", 0.6667, 0.3333, 0.1747], ["C", 0.8333, 0.6667, 0.1747], ["C", 0.8333, 0.1667, 0.1747], ["Si", 1.0, 0.5, 0.2152], ["Si", 0.1667, 0.8333, 0.2152], ["Si", 0.0, 0.0, 0.2152], ["Si", 0.1667, 0.3333, 0.2152], ["Si", 0.3333, 0.6667, 0.2152], ["Si", 0.3333, 0.1667, 0.2152], ["Si", 0.5, 0.5, 0.2152], ["Si", 0.6667, 0.8333, 0.2152], ["Si", 0.5, 1.0, 0.2152], ["Si", 0.6667, 0.3333, 0.2152], ["Si", 0.8333, 0.6667, 0.2152], ["Si", 0.8333, 0.1667, 0.2152], ["C", 0.1667, 0.6667, 0.2287], ["C", 0.3333, 0.0, 0.2287], ["C", 0.1667, 0.1667, 0.2287], ["C", 0.3333, 0.5, 0.2287], ["C", 0.5, 0.8333, 0.2287], ["C", 0.5, 0.3333, 0.2287], ["C", 0.6667, 0.6667, 0.2287], ["C", 0.8333, 0.0, 0.2287], ["C", 0.6667, 0.1667, 0.2287], ["C", 0.8333, 0.5, 0.2287], ["C", 0.0, 0.8333, 0.2287], ["C", 0.0, 0.3333, 0.2287], ["H", 0.1667, 0.6667, 0.2515], ["H", 0.3333, 0.0, 0.2515], ["H", 0.1667, 0.1667, 0.2515], ["H", 0.3333, 0.5, 0.2515], ["H", 0.5, 0.8333, 0.2515], ["H", 0.5, 0.3333, 0.2515], ["H", 0.6667, 0.6667, 0.2515], ["H", 0.8333, 0.0, 0.2515], ["H", 0.6667, 0.1667, 0.2515], ["H", 0.8333, 0.5, 0.2515], ["H", 0.0, 0.8333, 0.2515], ["H", 0.0, 0.3333, 0.2515], ["O", 0.2454, 0.1073, 0.7627], ["O", 0.5984, 0.9207, 0.7487], ["B", 0.6128, 0.6654, 0.9502], ["O", 0.0087, 0.0645, 0.727], ["B", 0.3635, 0.455, 0.8601], ["B", 0.2663, 0.7305, 0.8128], ["O", 0.8366, 0.5349, 0.9087], ["O", 0.1519, 0.3471, 0.6193], ["O", 0.0427, 0.4059, 0.9046], ["O", 0.0666, 0.5639, 0.8657], ["B", 0.2834, 0.6481, 0.6472], ["B", 0.0611, 0.6639, 0.8481], ["B", 0.9389, 0.9248, 0.7179], ["O", 0.3287, 0.1546, 0.6213], ["O", 0.4099, 0.3829, 0.8781], ["B", 0.7898, 0.178, 0.7248], ["O", 0.9936, 0.8204, 0.9253], ["B", 0.3539, 0.6838, 0.8573], ["B", 0.7241, 0.7297, 0.6961], ["B", 0.43, 0.3915, 0.8162], ["O", 0.2813, 0.9091, 0.6855], ["B", 0.6692, 0.5816, 0.8396], ["O", 0.6519, 0.7959, 0.9648], ["B", 0.0164, 0.1881, 0.7174], ["B", 0.2538, 0.1791, 0.7869], ["B", 0.7301, 0.3971, 0.91], ["O", 0.1351, 0.706, 0.8226], ["B", 0.5909, 0.2412, 0.6723], ["O", 0.1497, 0.3086, 0.7175], ["O", 0.457, 0.8625, 0.7077], ["O", 0.9795, 0.7638, 0.6645], ["O", 0.8277, 0.2302, 0.7517], ["Ga", 0.033, 0.3821, 0.9424], ["B", 0.4146, 0.8455, 0.9514], ["O", 0.0106, 0.5032, 0.9653], ["O", 0.6887, 0.9773, 0.6573], ["O", 0.3597, 0.7895, 0.8744], ["O", 0.6863, 0.2018, 0.6609], ["B", 0.3641, 0.8472, 0.6863], ["O", 0.67, 0.8152, 0.6213], ["O", 0.3186, 0.9425, 0.7492], ["O", 0.3461, 0.7118, 0.9649], ["O", 0.6637, 0.3455, 0.6177], ["B", 0.092, 0.5411, 0.8937], ["O", 0.6366, 0.376, 0.6838], ["O", 0.6458, 0.1048, 0.716], ["B", 0.7377, 0.4793, 0.7013], ["B", 0.5975, 0.6037, 0.7437], ["B", 0.3121, 0.0526, 0.6883], ["O", 0.1682, 0.8304, 0.6204], ["O", 0.7962, 0.6321, 0.6984], ["O", 0.7057, 0.9065, 0.7906], ["O", 0.8956, 0.1889, 0.7071], ["B", 0.5498, 0.4253, 0.883], ["B", 0.3383, 0.1889, 0.6506], ["O", 0.7275, 0.1458, 0.7966], ["B", 0.7775, 0.0478, 0.8004], ["O", 0.5771, 0.6187, 0.7122], ["B", 0.9013, 0.6412, 0.6467], ["O", 0.4485, 0.5616, 0.6684], ["O", 0.5764, 0.4784, 0.8212], ["O", 0.4861, 0.4986, 0.6214], ["B", 0.9741, 0.7344, 0.6962], ["O", 0.825, 0.2085, 0.9632], ["O", 0.6669, 0.3148, 0.9663], ["O", 0.6845, 0.3236, 0.7723], ["O", 0.3272, 0.1145, 0.7154], ["O", 0.0986, 0.4973, 0.7262], ["B", 0.0001, 0.9345, 0.9072], ["O", 0.353, 0.7548, 0.6656], ["O", 0.4452, 0.1504, 0.6681], ["O", 0.17, 0.5139, 0.6555], ["O", 0.4908, 0.9748, 0.966], ["O", 0.5946, 0.6986, 0.7619], ["O", 0.356, 0.5695, 0.8707], ["O", 0.0087, 0.4662, 0.6177], ["O", 0.9007, 0.086, 0.8154], ["O", 0.8957, 0.8713, 0.887], ["B", 0.0015, 0.788, 0.9535], ["O", 0.1394, 0.3094, 0.9622], ["O", 0.7754, 0.7114, 0.83], ["B", 0.6901, 0.8547, 0.6495], ["O", 0.1342, 0.8302, 0.9659], ["O", 0.7571, 0.2927, 0.9225], ["O", 0.0018, 0.9997, 0.9666], ["O", 0.0198, 0.8627, 0.7116], ["O", 0.4129, 0.8577, 0.9226], ["O", 0.1272, 0.6983, 0.7522], ["O", 0.5917, 0.3489, 0.8995], ["B", 0.2955, 0.0543, 0.7419], ["Ga", 0.8152, 0.356, 0.6369], ["B", 0.6301, 0.8417, 0.7664], ["O", 0.0321, 0.6485, 0.7041], ["B", 0.5642, 0.962, 0.7238], ["O", 0.2144, 0.0745, 0.6675], ["O", 0.0971, 0.0766, 0.9111], ["O", 0.5441, 0.016, 0.6216], ["B", 0.2503, 0.8126, 0.763], ["O", 0.658, 0.5548, 0.8691], ["O", 0.9723, 0.7187, 0.8538], ["B", 0.443, 0.5682, 0.6971], ["O", 0.3262, 0.6622, 0.6194], ["O", 0.3872, 0.2932, 0.7948], ["O", 0.3535, 0.6961, 0.8283], ["O", 0.3334, 0.5483, 0.7138], ["Ga", 0.1028, 0.9277, 0.6421], ["O", 0.8795, 0.5174, 0.6581], ["O", 0.3341, 0.4115, 0.8324], ["B", 0.6688, 0.0728, 0.6394], ["B", 0.113, 0.4382, 0.6309], ["B", 0.0877, 0.6202, 0.7273], ["B", 0.3186, 0.7669, 0.9028], ["Ga", 0.1568, 0.1403, 0.9468], ["O", 0.6188, 0.4948, 0.7527], ["O", 0.8559, 0.6635, 0.6209], ["O", 0.3143, 0.7945, 0.7869], ["B", 0.9183, 0.7933, 0.8382], ["O", 0.8709, 0.6933, 0.9666], ["O", 0.767, 0.4308, 0.7263], ["O", 0.3683, 0.3248, 0.659], ["O", 0.3225, 0.1781, 0.9644], ["O", 0.0023, 0.9921, 0.6213], ["B", 0.6898, 0.4146, 0.7509], ["O", 0.5276, 0.5343, 0.9646], ["O", 0.1851, 0.658, 0.9106], ["Ga", 0.8022, 0.6856, 0.9024], ["O", 0.81, 0.1763, 0.6213], ["O", 0.7919, 0.8468, 0.7154], ["O", 0.1334, 0.1448, 0.8024], ["O", 0.6477, 0.663, 0.923], ["B", 0.7433, 0.2321, 0.7737], ["B", 0.4358, 0.4593, 0.6486], ["B", 0.007, 0.0478, 0.8151], ["O", 0.7101, 0.7658, 0.6682], ["B", 0.189, 0.4508, 0.7182], ["B", 0.742, 0.2668, 0.9508], ["O", 0.0023, 0.9299, 0.8281]]}, "definitions": "The barrier for holes is the channel's valence edge less the insulator's, and that for electrons is the insulator's conduction edge less the channel's. By our own rule, the glass's valence edge passes over one filled level for every 20 anions, which in oxides usually puts it 0.2 to 0.7 eV under the highest, and with nitrogen can put it further. Its conduction edge passes over up to as many empty levels that are spread over fewer than ten atoms.", "run_times": ["r²SCAN and HSE06 on the channel's crystal (8 atoms): 8 s on 16 vCPUs (Intel Xeon).", "melt, quench and vibrations of the glass with PET-MAD, 6 runs (130 atoms): 2,469 to 3,295 s each on 4 vCPUs (AMD EPYC).", "r²SCAN relaxation of the glass in the DFT code, 6 runs (130 atoms): 175 to 1,091 s each on 16 vCPUs (AMD EPYC, Intel Xeon).", "levels of the glass in the DFT code, once with HSE06 and twice with dielectric-dependent PBE0, 6 runs (130 atoms): 273 to 951 s each on 16 vCPUs (AMD EPYC, Intel Xeon).", "melt and quench of the insulator on the channel with PET-MAD, 10 runs (305 atoms): 729 to 2,109 s each on 16 vCPUs (AMD EPYC, Intel Xeon).", "r²SCAN relaxation of the stack in the DFT code, 10 runs (401 atoms): 238 to 690 s each on 16 vCPUs (Intel Xeon)."]}